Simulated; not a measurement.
{"material": "amorphous SiO₂/largely crystalline HfO₂ with an oxide layer of 50% Ba and 50% In", "family": "dipole layers between amorphous silica and largely crystalline hafnia", "design": {"dopant": "In", "codopant": "Ba", "share": 50}, "added_cations_1e14_per_cm2": {"Ba": 3.63, "In": 3.63}, "method": "Learned potentials made this structure. NEP89 quenched the two films, and PET-MAD relaxed them, and then, with every mass set to 25 u, melted the middle of the stack at 5000 K, held it at 3200 K for 4.5 ps, cooled it to 1400 K in 9 ps and then to 100 K, and relaxed it. r²SCAN in our DFT code at 500 eV (PAW, Γ point, dipole correction) then relaxed it for up to 12 steps, towards 0.12 eV/Å. Atoms tagged 0 stayed where the potentials put them, and those tagged 2 moved as one body. The undoped stacks' and crystalline oxides' values were calculated beforehand in our DFT code, with the same PAW files. A threshold shift is the vacuum step of a blank, which is the same stack with a layer of HfO₂, less this stack's.", "check_against_measurements": {"summary": "This method missed its check against measured shifts twice. At first, against the stack with no layer, only three of La, Al, Y, Mg and Sc had the right sign, where four were asked. The blank was brought in after that, and Ti, Ta, Sr and three lanthanides were tried, the last with Y standing in for them in the melt. Differences between layers were then 0.32 V off (root mean square), where 0.25 was allowed and predicting no change gives 0.44. Against the blank, ten of the 11 shifts were too negative, and two of the three measured as positive weren't reproduced. The most negative shift was about twice the largest reported for it, and for the four new elements with negative measured shifts, differences were no better than predicting none. So the check supports a large change's direction, and not its size. Most measured doses are unknown, and two values are inferred from abstracts. The other elements, and the gap, thickness and energy, are unchecked.", "properties": {"threshold shift": {"bar": "missed, with differences between layers 0.32 V off, where 0.25 was allowed and predicting no change gives 0.44, and two of three measured positive shifts not reproduced", "least_change_taken_as_resolved": "0.75 V"}}}, "limits": "There is no silicon channel, gate metal or fixed charge, and the layer was put at the interface by hand. The potentials have no explicit long-range electrostatics. PET-MAD's energies favour large dipoles more than r²SCAN's do, so it probably exaggerates differences between layers. The slab's free faces can set its gap. The melt's height is fixed by an assumed volume for each oxide, which the added thickness mostly repeats.", "zero_of_the_shifts": "The blank only adds HfO₂ to HfO₂, which should shift nothing, yet its vacuum step lies 0.26 ± 0.05 V from that of the stack with no layer, for an unknown cause. So the zero of these shifts is unsure by about that much, and those from the blank were mostly more negative than the measured ones.", "cells": 127, "threshold_shift_V": {"mean": -0.942, "standard_error": 0.076}, "added_thickness_angstrom": {"mean": 2.74, "standard_error": 0.026}, "slab_gap_r2SCAN_plus_HSE06_opening_eV": {"mean": 4.235, "standard_error": 0.044}, "energy_per_cation_from_crystalline_oxide_eV": {"mean": -0.677, "standard_error": 0.031}, "single_cells_shifts_V": [-0.87, -1.77, -1.26, 0.23, -1.77, 0.43, -2.17, -0.85, 0.72, -1.96, -1.42, -1.39, -2.05, -1.41, -0.18, -2.19, -2.16, -0.64, -0.2, -0.75, -1.09, 0.27, 0.18, -0.17, -0.88, -1.07, -0.6, -1.1, -0.23, -0.58, -1.13, -1.36, -0.54, -0.91, 0.37, -1.47, -1.05, -0.66, -1.31, -1.37, -0.52, -0.59, -1.42, -3.3, -1.66, -0.2, -0.5, -0.31, -0.86, -0.71, -1.46, -0.49, -1.48, -0.53, -0.81, 0.62, -2.53, 0.81, -1.98, -1.32, -2.22, -0.88, 0.58, -0.69, -1.01, -1.48, 0.73, -2.92, -1.25, -0.67, -0.05, 0.93, -2.28, -1.02, -1.15, -1.17, -2.06, -1.7, -0.64, -0.64, -0.61, -1.55, -0.28, -1.01, -1.79, -0.69, 0.4, -1.85, -2.02, -0.17, -0.66, -0.72, -2.16, 0.72, -0.58, -1.42, 1.09, -2.07, -1.02, -2.24, -1.24, -0.01, 0.41, -0.47, -0.62, -0.8, -1.52, -0.69, -1.81, -1.09, -0.03, -0.33, -1.03, -2.08, -1.07, -0.18, 0.11, -1.5, -1.27, -1.76, -2.21, -0.33, -1.39, -0.76, -2.09, -1.49, -0.58], "report": "Means over 127 cells, each ± its standard error. Learned potentials melted, quenched and relaxed them, and r²SCAN relaxed their middles further.\nLeft out: 1 because an atom of the melt reached an outer face.\nThreshold shift from the blank: −0.94 ± 0.08 V. Single cells scatter by 0.85 V, with quartiles of −1.48, −0.91 and −0.50 V.\nThat is a dipole of −0.34 ± 0.03 D for each added cation, counted positive where the hafnia's side is positive.\nFrom the stack with no layer, the shift would be −0.67 ± 0.08 V. The check against measurements didn't settle which zero is better.\nFormal ionic charges on the same atoms, with no electronic screening, would give −1.62 ± 0.31 V from the blank.\nIn 4 of the cells, HSE06 at fixed atoms moves the shift by −0.01 ± 0.02 V. That isn't included.\nNo measured shift was compared for Ba.\nNo measured shift was compared for In.\nBa: effective coordination number 5.5, with Ba–O bonds of 2.71 Å. Of its oxygens, 55% also bind Si and 49% Hf. Its depths have a standard deviation of 2.1 Å.\nIn: effective coordination number 4.6, with In–O bonds of 2.11 Å. Of its oxygens, 38% also bind Si and 59% Hf. Its depths have a standard deviation of 1.9 Å.\nAgainst the stack with no layer, Si–O–Si bridges change by −1.4 ± 0.2 a cell, and oxygens on just one Si by +2.9 ± 0.4. Against the blank, whose HfO₂ itself opens about two bridges, they change by +0.7 ± 0.2 and −1.3 ± 0.4.\nCells with an O–O bond: 1.\nThickness added to the stack with no layer: +2.74 ± 0.03 Å. The melt was held 2.82 Å taller, by an assumed 38.9 Å³ for each added cation with its oxygen, so this thickness mostly repeats an input.\nGap of the whole slab: 4.24 ± 0.04 eV, against 5.09 in the blank. It is r²SCAN's mean of 3.15 eV, plus the 1.09 eV that HSE06 adds in 4 of the cells.\nIn r²SCAN the highest filled state lies 94% on O, with 30% in the two unmelted outer layers. In r²SCAN the lowest empty state lies 57% on O, 28% on In, 7% on Hf, with 6% in the two unmelted outer layers. A state's shares are as our DFT code divides it among the atoms, and another division would give other shares.\nEnergy to take in a cation from BaO (space group 225, relaxed in r²SCAN in VASP) and In₂O₃ (space group 206, relaxed in r²SCAN in VASP): −0.68 ± 0.03 eV. It includes what the fast quench leaves in the glass.\nr²SCAN's root mean square force on the melted atoms was 0.23 eV/Å before it relaxed them. The largest force left in a cell has a median of 0.10 eV/Å, and is at most 2.67.", "run_times": ["melt and quench of 2 cells with the learned potential PET-MAD, 64 runs (162 atoms): 2,210 to 11,181 s each on 4 vCPUs (AMD EPYC, Intel Xeon).", "r²SCAN relaxation in our DFT code, 127 runs (162 atoms): 112 to 1,257 s each on 16 vCPUs (AMD EPYC, Intel Xeon).", "HSE06 single point in our DFT code, 4 runs (162 atoms): 539 to 985 s each on 16 vCPUs (AMD EPYC, Intel Xeon)."]}